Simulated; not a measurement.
{"formula": "CeTe3", "space_group": "Cmcm", "property": "sound speeds, the Debye temperature, and rough estimates of the thermal conductivity", "method": {"name": "Christoffel's equation for sound, starting from the crystal as relaxed in optB86b-vdW", "program": "VASP 6.6.1", "in_general": "The elastic constants, from strained cells in the ground state's own method, give the speeds and the Debye temperature. Cahill's model gives the conductivity of a glass, and Slack's formula a rough one for the crystal, with no scattering calculated and the anharmonicity guessed from Poisson's ratio. In our test on 51 measured crystals, with r²SCAN's elastic constants, Slack's was typically off by a factor of 2.6, either way. The ground state's own program gives the stresses. Our own scripts fit the elastic constants to them, and apply the published formulas.", "caveats": ["The ground state's runs didn't search the filling of the open d or f shell, so a state of lower energy, perhaps with a gap, may have been missed."]}, "structure": {"cell": {"a": 4.409, "b": 25.328, "c": 4.41}, "sites": [["Ce", "4c", 0, 0.1675, 0.25], ["Te", "4c", 0, 0.2965, 0.25], ["Te", "4c", 0, 0.5717, 0.25], ["Te", "4c", 0, 0.9286, 0.25]], "relaxed_in": "optB86b-vdW", "starting_structure": "a calculated one from the Materials Project"}, "values": {"longitudinal_sound_speed_of_a_polycrystal_in_km/s": null, "shear_sound_speed_of_a_polycrystal_in_km/s": null, "Debye_mean_of_the_sound_speeds_in_km/s": null, "highest_sound_speed_in_any_direction_in_km/s": null, "lowest_sound_speed_in_any_direction_in_km/s": null, "acoustic_impedance_of_a_polycrystal_in_MRayl": null, "Debye_temperature_from_the_elastic_constants_in_K": null, "least_lattice_thermal_conductivity_at_300_K_by_Cahill's_model_in_W/(m_K)": null, "lattice_thermal_conductivity_at_300_K_by_Slack's_formula_in_W/(m_K)": null}, "notes_on_the_results": {"notes": ["Sound, from the elastic constants by VASP's optB86b-vdW: not settled. The energy jumps in a strained cell, as it does where the electrons end in another state, so the stresses give no reliable elastic constants."]}, "run_times": {"this_calculation": ["The learned potential PET-OMat, finite-difference Hessian to precondition DFT's relaxation, 8 runs (8 atoms): 8 to 14 s each on 4 vCPUs (AMD EPYC), summing to 76 s.", "VASP, optB86b-vdW relaxation in a fixed cell for the elastic constants, 8 runs (8 atoms, 15×15×15 k-mesh, spin-polarised): from 3.5 h to 10 h (both of those: 3 steps) on 16 vCPUs, summing to 61 h.", "VASP, optB86b-vdW single point for the elastic constants (8 atoms, 15×15×15 k-mesh, spin-polarised): 4.7 h on 16 vCPUs (AMD EPYC).", "Together these used 1057 vCPU-hours."]}}